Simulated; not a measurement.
{"formula": "La4IrSn8", "space_group": "Pmm2", "property": "Bader charges", "method": {"name": "r²SCAN, with Bader's analysis of the density", "program": "our DFT code", "known_error": "In our tests on over 100 crystals, our DFT code's and VASP's mean charges of an element differed by 0.01 e in the median, and by about 0.3 e at most, in perchlorates, where our DFT code's match a calculation with all the electrons."}, "notes": ["Sites are numbered by element in the order of the structure's list, and are given only where an element's atoms differ by 0.05 e or more.", "A Bader charge is not an oxidation state: in a salt it's usually smaller, and in an alloy it also counts how the atoms share the space.", "Our own script averages the atoms' charges, and gives any maximum of the density on a bond between two like atoms of a non-metal or metalloid to those atoms.", "Electrons between the atoms, as in an electride, count as an atom's unless the density has a maximum there.", "The values leave out spin–orbit coupling."], "values": {"mean_charges_e": {"La": 1.43, "Ir": -1.51, "Sn": -0.53}, "charges_of_unlike_sites_e": {"La1": 1.38, "La2": 1.38, "La3": 1.39, "La4": 1.57, "Sn1": -0.54, "Sn2": -0.62, "Sn3": -0.83, "Sn4": -0.07, "Sn5": -0.76, "Sn6": -0.02, "Sn7": -0.82, "Sn8": -0.55}, "mean_basin_volumes_Å3": {"La": 24.2, "Ir": 26.0, "Sn": 31.1}}, "structure": {"cell": {"a": 4.511, "b": 4.596, "c": 17.924}, "sites": [["La", "1a", 0, 0, 0], ["La", "1b", 0, 0.5, 0.4958], ["La", "1c", 0.5, 0, 0.2057], ["La", "1d", 0.5, 0.5, 0.7112], ["Ir", "1a", 0, 0, 0.7899], ["Sn", "1a", 0, 0, 0.353], ["Sn", "1a", 0, 0, 0.6454], ["Sn", "1b", 0, 0.5, 0.1568], ["Sn", "1b", 0, 0.5, 0.8651], ["Sn", "1c", 0.5, 0, 0.5427], ["Sn", "1c", 0.5, 0, 0.8655], ["Sn", "1d", 0.5, 0.5, 0.0496], ["Sn", "1d", 0.5, 0.5, 0.3486]], "relaxed_in": "r²SCAN", "starting_structure": "a calculated one from the Alexandria database"}, "ground_state": {"method": "r²SCAN", "program": "our DFT code", "energy_above_hull_meV_per_atom": 43, "magnetic_order": "none"}, "run_times": {"this_property": ["Our DFT code, r²SCAN single point with Bader charges (13 atoms, 224 k-points): 27 s on 16 vCPUs (AMD EPYC)."]}}